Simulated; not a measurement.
{"formula": "Nb2WMo8", "space_group": "C2/m", "property": "optical response and colour of a metal", "method": {"name": "r²SCAN", "program": "dft", "known_error": "In our tests on 21 metals, its reflectance near 633 nm missed the measured one by 4 percentage points in the median, but by 19 to 28 in copper, TiN and AuAl₂, and in an earlier test by 38 in VN."}, "notes": ["The spectrum is that of independent particles, without local fields or spin–orbit coupling. The free electrons' damping isn't calculated, but taken as 0.1 eV. The transitions between bands are smeared by 0.1 eV, and their lifetimes, which would smooth peaks and dips, are left out.", "A reflectance is a flat surface's at normal incidence, and the colour is that of its mirror reflection in daylight. They and ε are means over polarisations. The film is free-standing and has that mean ε, and the sunlight is AM1.5G. The sphere is far smaller than the wavelength, and a value for a range is a mean over photon energy.", "The lowest plasmon is taken as the first energy at which ε₁ rises through zero with an ε₂ under 2, or under 5 if that zero is sharp. The strongest peak of energy loss can lie far higher. Over 8 eV ε₁ often grazes zero, so the plasmon can be many eV wide, and another zero could have counted. Its energy hasn't been tested against measurement."], "structure": {"cell": {"a": 16.217, "b": 3.174, "c": 7.106, "beta": 105.3}, "sites": [["Nb", "4i", 0.2741, 0, 0.3604], ["W", "2a", 0, 0, 0], ["Mo", "4i", 0.0888, 0, 0.4507], ["Mo", "4i", 0.1801, 0, 0.9104], ["Mo", "4i", 0.3653, 0, 0.8231], ["Mo", "4i", 0.4558, 0, 0.2741]], "relaxed_in": "r²SCAN", "starting_structure": "a calculated one from the Alexandria database"}, "values": {"unscreened_plasma_energy_of_free_electrons_eV": 7.02, "least_unscreened_plasma_energy_over_polarisations_eV": 6.64, "polarisation_of_plasmon_and_onset": "none, as they are those of the mean ε", "lowest_plasmon_eV": 11.05, "interband_onset_eV": null, "reflectance_percent": {"450 nm": 59, "550 nm": 59, "633 nm": 61, "650 nm": 61}, "permittivity_at_633_nm": {"ε1": -1.7, "ε2": 30}, "interband_ε2": {"0.5 eV": 48, "0.75 eV": 27, "1 eV": 30, "1.25 eV": 32, "1.5 eV": 32, "2 eV": 29, "3 eV": 22, "5 eV": 21}, "plasmonic_quality_−ε1/ε2_at_633_nm": 0.06, "colour_CIELAB": {"L*": 82, "a*": 0, "b*": 0, "C*": 1}, "sunlight_absorbed_by_an_opaque_piece_percent": 34, "daylight_through_a_10_nm_film_percent": 14, "width_of_hyperbolic_range_eV": 0.0, "absorption_of_a_small_sphere_in_water_um2_per_um3": {"400 to 700 nm": 9.8, "700 to 1350 nm": 4.0}, "mean_interband_ε2_from_800_to_2500_nm": 31}, "ground_state": {"method": "r²SCAN", "program": "dft", "energy_above_hull_meV_per_atom": 16, "magnetic_order": "none"}, "notes_on_the_results": {"notes": ["The free electrons' plasma energy is 7.02 eV (7.3 along b, 7.1 at 35° from c and 6.6 at 50° from a). The mean ε₁ first rises through zero at 2.20 eV, but with an ε₂ of 29 that is too damped to count as a plasmon. The lowest zero that is sharp, or has little loss, is the plasmon at 11.05 eV.", "Up to 8 eV, the mean ε₂ of the transitions between bands has a local peak of 25 at 4.6 eV. It is already over 1 at 0.3 eV, the lowest energy that is looked at, so no onset is given. A clear window, in which it stays under 1 just above the plasmon, is looked for only where the plasmon lies under 5 eV.", "The absorption of a small sphere of it in water has no strong, clear peak between 0.5 and 5 eV, but rises to 22 μm² per μm³ by 5 eV. The sphere's plasmon needs ε₁ near −3.5 and a small ε₂.", "From 2.10 eV to 2.45 eV, ε₁ is negative for one polarisation and positive for another, and that is the widest of several such stretches. But to count as hyperbolic it has to be larger in size than ε₂ in both, and no such range is 0.05 eV wide. Within that stretch it comes nearest at 2.21 eV, where ε is −0.99 + 28i at 37° from a and 0.92 + 28i at 22° from c."]}, "run_times": {"this_property": ["r²SCAN single point with independent-particle optics (11 atoms, 405 k-points, 187 bands, k·p interpolation between the k-points): 2.0 min on 16 vCPUs (AMD EPYC)."]}}